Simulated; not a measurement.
{"formula": "CrRuF6", "space_group": "R-3", "property": "magnetic ordering temperature, exchange couplings and magnons", "method": {"name": "r²SCAN+U (U = 1 eV on Cr) fit to collinear orders' energies, with a classical Monte Carlo", "program": "The DFT code and UppASD 6.0.2", "known_error": "On oxides and fluorides with a U it was mostly too low, and came within a quarter of the measured ordering temperature for 7 of 9 in our first test but only 1 of 11 in a second, where it gave 0.1 to 2 times the measured one, and it was far too high for a ferromagnetic iodide."}, "notes": ["The couplings are from the energies of collinear orders, with the relaxed crystal held. 18 runs were made, in cells of up to 32 atoms. The k-meshes have 48 to 216 points.", "In a ferrimagnet the Curie–Weiss temperature describes only the susceptibility far above the transition, and says little about the transition itself.", "The Curie–Weiss temperature is much rougher than an ordering temperature, and can have the wrong sign where couplings compete.", "A coupling's neighbours are the number of such pairs that an atom of its first site has, on average.", "With a U the couplings and magnons may still be too strong. Classical spins order too low, which can hide that in the temperature.", "The remaining notes are on the crystal's structure and ground state.", "r²SCAN+U can choose the wrong magnetic order, or give one to a crystal that really has none."], "caution": "The crystal's structure or ground state is in some doubt; see the notes after the results.", "structure": {"cell": {"a": 4.944, "c": 13.525}, "sites": [["Cr", "3a", 0, 0, 0], ["Ru", "3b", 0, 0, 0.5], ["F", "18f", -0.0251, 0.3148, 0.4144]], "relaxed_in": "r²SCAN+U (U = 1 eV on Cr)", "starting_structure": "a calculated one from the Open Quantum Materials Database"}, "values": {"curie_temperature_K": 103, "mean_field_temperature_K": 134, "curie_weiss_temperature_K": -46, "model_keeps_the_order": true, "magnon_bandwidth_meV": 62, "spin_wave_stiffness_meV_Å2": 191, "exchange_stiffness_pJ_per_m": 1.6, "mean_spins_with_what_they_induce_μB": {"Cr": 3.0, "Ru": 1.0}, "chief_couplings": [{"pair": "Cr–Ru", "distance_Å": 3.64, "neighbours": 6, "spins": "opposed", "J_meV": -5.1}, {"pair": "Cr–Ru", "distance_Å": 6.14, "neighbours": 6, "spins": "opposed", "J_meV": -0.01}, {"pair": "Cr–Ru", "distance_Å": 6.76, "neighbours": 2, "spins": "opposed", "J_meV": -0.09}, {"pair": "Cr–Cr", "distance_Å": 4.94, "neighbours": 6, "spins": "parallel", "J_meV": 0.24}, {"pair": "Cr–Cr", "distance_Å": 5.34, "neighbours": 6, "spins": "parallel", "J_meV": 0.13}, {"pair": "Cr–Cr", "distance_Å": 7.27, "neighbours": 6, "spins": "parallel", "J_meV": 0.82}, {"pair": "Ru–Ru", "distance_Å": 4.94, "neighbours": 6, "spins": "parallel", "J_meV": 0.02}]}, "ground_state": {"method": "r²SCAN+U", "program": "dft", "energy_above_hull_meV_per_atom": 12, "magnetic_order": "ferrimagnetic"}, "notes_on_the_results": {"notes": ["They are fitted to E = −Σ J e·e over pairs of unit vectors, so a positive J favours parallel spins. There are 9 couplings, out to 7.3 Å, which take in those of longer bonds. Of the couplings, 2 are too small to tell from none, and taken as none. The fit misses the energies by 0.01 meV per spin, where those energies span 31 meV per spin.", "All of one atom's couplings add up to: Cr +38.0, Ru +30.9 meV. In such a sum each counts as positive where it favours this order. In the model, parallel spins lie 31 meV per spin above this order, with the structure held.", "In the model this order is stable against every small turn, so no spiral, canting or other order lies lower.", "The magnons are from linear spin-wave theory without anisotropy. Their stiffness is the geometric mean of three principal values that run from 180 to 220 meV Å².", "With the same couplings, quantum spins that all had one S would have mean-field and Curie–Weiss temperatures (S + 1)/S times as large as these classical ones. But the model's moments differ in size, and if the real spins do too, no such factor holds.", "The remaining notes are on the crystal's structure and ground state.", "The crystal has moments on Ru, which has no U, and in our tests on such compounds the gap in r²SCAN+U was typically a third of HSE06's.", "The ground state leaves out spin–orbit coupling, which is strong on Ru, and can change or remove the moments, and with them the order and any gap."]}, "run_times": {"this_property": ["r²SCAN+U single point, 6 runs (spin-polarised): from 10 s (8 atoms, 6×6×6 k-mesh) to 21 s (16 atoms, 108 k-points) on 4 vCPUs (AMD EPYC), summing to 93 s.", "r²SCAN+U single point, 12 runs (spin-polarised): from 9 s (16 atoms, 96 k-points) to 24 s (32 atoms, 54 k-points) on 16 vCPUs (AMD EPYC), summing to 3.2 min.", "UppASD, classical Heisenberg Monte Carlo temperature scan with the model's ground state and spin waves (2 spins and 26 couplings per cell, supercells of some thousands of spins): 19 s on 16 vCPUs (AMD EPYC).", "Together these used 63 vCPU-minutes."]}}